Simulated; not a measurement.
{"formula": "Y3Rh2Ge3", "space_group": "Cmcm", "property": "relaxed structure and formation energy", "method": {"name": "r²SCAN", "program": "dft", "known_error": "On alloys and other crystals with few anions or none in our tests, it missed measured formation enthalpies by 0.05 eV per atom and volumes by 1.5% on average. Its competing phases and elements may have used any of our builds. Put on one zero, their energies agreed within 0.13 meV per atom in nine of ten, but about one magnetic run in fifty ended in another state."}, "notes": ["A learned potential took the relaxation's first steps, and DFT finished it. No distortion of lower symmetry was looked for, except any that an order of spins or orbitals brings, so the crystal may be unstable against one.", "The hull is built from a list of measured and predicted phases of these elements, in the same method. Most of those were relaxed by a learned potential and then loosely by DFT, which in a few left the potential's cell as it was.", "In our tests the cohesive energies of 22 transition metals missed by 0.4 eV per atom on average, and a compound carries its elements' errors in proportion.", "The states at the Fermi level are averaged over about 0.1 eV.", "A label such as Y1 counts that element's sites, in the structure's order.", "The formation energy is relative to hcp Y (ferromagnetic in r²SCAN, unlike the real metal; the moments lower that metal by about 40 meV per Y atom), fcc Rh and diamond Ge.", "Our list of phases has no other structure of this formula, so none was compared."], "structure": {"cell": {"a": 4.277, "b": 10.525, "c": 14.235}, "sites": [["Y", "4c", 0, 0.142, 0.25], ["Y", "8f", 0, 0.4155, 0.1099], ["Rh", "8f", 0, 0.2963, 0.5979], ["Ge", "4c", 0, 0.8419, 0.25], ["Ge", "8f", 0, 0.1198, 0.0373]], "relaxed_in": "r²SCAN", "before_relaxation": {"source": "a calculated one from the Alexandria database", "space_group": "Cmcm", "cell": {"a": 4.311, "b": 10.562, "c": 14.261}, "sites": [["Y", "4c", 0, 0.1429, 0.25], ["Y", "8f", 0, 0.4167, 0.1104], ["Rh", "8f", 0, 0.2962, 0.5984], ["Ge", "4c", 0, 0.8437, 0.25], ["Ge", "8f", 0, 0.1197, 0.0374]]}}, "values": {"formation_energy_eV_per_atom": -1.033, "energy_above_hull_meV_per_atom": 4, "cohesive_energy_eV_per_atom": 5.39, "band_gap_eV": 0.0, "states_at_fermi_level_per_eV_per_atom": 0.41, "unenhanced_sommerfeld_coefficient_mJ_per_K2_per_mol_of_atoms": 0.97, "density_g_per_cm3": 7.16, "volume_Å3_per_atom": 20.02, "magnetic_order": "none", "dimensions_of_bonding": 3, "is_polar": false, "nearest_neighbours_Å": {"Rh–Ge": 2.47, "Y–Ge": 3.0}, "neighbours": {"Y1": "5 Ge (2 at 3.00, 2 at 3.04 and 1 at 3.16 Å), 4 Rh at 3.11 Å and 6 Y (2 at 3.50 and 4 at 3.77 Å)", "Y2": "7 Ge (4 at 3.02, 2 at 3.20 and 1 at 3.28 Å), 4 Rh (1 at 3.04, 2 at 3.09 and 1 at 3.21 Å) and 4 Y (1 at 3.50, 1 at 3.60 and 2 at 3.77 Å)", "Rh": "4 Ge (2 at 2.47, 1 at 2.61 and 1 at 2.68 Å) and 6 Y at 3.04 to 3.21 Å", "Ge1": "2 Rh at 2.61 Å (112° apart) and 7 Y (2 at 3.00, 4 at 3.02 and 1 at 3.16 Å)", "Ge2": "3 Rh (2 at 2.47 and 1 at 2.68 Å), 1 Ge at 2.74 Å and 6 Y at 3.02 to 3.28 Å"}, "shortest_distances_of_other_pairs_Å": {"Rh–Rh": 3.65}, "lowest_mixture_of_other_formulas": [{"formula": "Y2RhGe2", "space_group": "C2/m", "share_of_atoms": 0.625, "formation_energy_eV_per_atom": -1.028, "structure_is_by_analogy": true}, {"formula": "YRhGe", "space_group": "Pnma", "share_of_atoms": 0.375, "formation_energy_eV_per_atom": -1.051, "structure_is_from": "the Materials Project"}], "energy_above_that_mixture_meV_per_atom": 4}, "notes_on_the_results": {"notes": ["No lower state came from starting with parallel or opposed spins."]}, "run_times": {"relaxation_and_ground_state": ["The learned potential PET-MAD, first guess at the structure, which DFT may not use (16 atoms): 16 s on 4 vCPUs (AMD EPYC).", "r²SCAN single point, 2 runs (16 atoms): 18 s (120 k-points, light settings) and 27 s (40 k-points, spin-polarised) on 4 vCPUs (AMD EPYC).", "r²SCAN single point, 9 runs: from 11 s (16 atoms, 120 k-points, spin-polarised, light settings) to 35 s (32 atoms, 60 k-points, spin-polarised, light settings) on 16 vCPUs, summing to 2.9 min.", "r²SCAN relaxation (16 atoms, 180 k-points, 6 steps): 23 s on 16 vCPUs (AMD EPYC).", "r²SCAN single point with band energies (16 atoms, 180 k-points, bands at 147 k-points): 24 s on 16 vCPUs (AMD EPYC).", "Together these used 62 vCPU-minutes."]}}